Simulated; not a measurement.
{"formula": "FrHS2O7", "space_group": "P-1", "property": "refractive index and optical absorption", "method": {"name": "r²SCAN by independent particles, moved to HSE06's gap, without excitons, local fields, phonons or spin–orbit coupling", "program": "dft", "known_error": "In our tests on 54 crystals with direct gaps over 1.2 eV, it missed the refractive index measured below the gap by 3% on average, while Abbe numbers were about a quarter too high, and absorption near the edge was often only half the measured."}, "notes": ["The onsets share the error of HSE06's gap. In our tests on 19 crystals other than halides to which it gave over 6 eV, HSE06 missed the measured gap, mostly an edge of absorption, by 0.65 eV on average, and was usually too narrow.", "The remaining notes are on the crystal's structure and ground state.", "Nearly all the compounds of Fr from which the hull is built are copies of like elements' compounds, so a missing competing phase is likelier than usual.", "The gap in r²SCAN is typically 20 to 30% too narrow, by our tests."], "values": {"refractive_index_at_long_wavelengths": 1.55, "electronic_permittivity": 2.39, "refractive_index_at_589_nm": 1.56, "refractive_index_at_589_nm_by_polarisation": {"at 35° from a": 1.54, "nearly perpendicular to the ac plane": 1.55, "at 22° from c": 1.58}, "birefringence_at_long_wavelengths": 0.032, "birefringence_at_589_nm": 0.032, "abbe_number": 77, "onset_of_direct_absorption_at_1_per_μm_eV": 8.44, "onset_above_band_gap_eV": 1.2, "onset_of_direct_absorption_at_10_per_μm_eV": 9.05, "direct_absorption_at_589_nm_per_μm": 0, "efficiency_of_an_ideal_solar_cell_0.5_μm_thick_by_direct_absorption_percent": 0.0}, "structure": {"cell": {"a": 5.446, "b": 8.146, "c": 9.01, "alpha": 94.27, "beta": 104.17, "gamma": 105.6}, "sites": [["Fr", "2i", 0.2091, 0.3155, 0.145], ["H", "2i", 0.1913, 0.8939, 0.3396], ["S", "2i", 0.1388, 0.2961, 0.6227], ["S", "2i", 0.4799, 0.1379, 0.8241], ["O", "2i", 0.1077, 0.8621, 0.4267], ["O", "2i", 0.1444, 0.396, 0.7621], ["O", "2i", 0.1665, 0.3751, 0.4899], ["O", "2i", 0.2411, 0.0326, 0.8507], ["O", "2i", 0.3535, 0.9564, 0.2241], ["O", "2i", 0.3766, 0.7105, 0.0624], ["O", "2i", 0.3826, 0.2164, 0.6583]], "relaxed_in": "r²SCAN", "starting_structure": "a guess, made by putting other elements into another crystal's structure, with its cell estimated from like compounds, by learned potentials and a fit to DFT's volumes"}, "ground_state": {"method": "r²SCAN", "program": "dft", "energy_above_hull_meV_per_atom": 0, "magnetic_order": "none"}, "notes_on_the_results": {"notes": ["Every transition is moved up by 1.14 eV, which makes the least direct gap 7.24 eV, as in HSE06. That is also its band gap.", "The transition across r²SCAN's least direct gap, at Γ, is weak: its Kane energy 2|p|²/m is 0.02 eV, as a mean over polarisations. The first transition at that point whose mean Kane energy is 1 eV or more lies 1.89 eV higher.", "Direct absorption that is under 1 per μm, but can still matter in a thick piece, begins at the least direct gap of 7.24 eV.", "Some polarisation reaches 1 per μm at 8.24 eV, and at 8.80 eV all of them do, a spread of 0.56 eV. The first polarisation lies at 45° from b and the last at 50° from a, 79° apart.", "Up to 14 eV, the mean ε₂, smoothed by 0.1 eV, has a peak of 3.1 at 10.5 eV."]}, "run_times": {"this_property": ["HSE06 single point with band energies (22 atoms, 16 k-points, bands at 5 k-points): 24 s on 16 vCPUs (Intel Xeon).", "r²SCAN single point with independent-particle optics, 2 runs (22 atoms, 56 k-points): 24 s (1 k-point for the optics, 50 empty bands) and 4.6 min (80 empty bands, k·p interpolation between the k-points) on 16 vCPUs (Intel Xeon).", "Together these used 87 vCPU-minutes."]}}